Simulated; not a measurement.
{"material": "Fm-3m YP(100) on Cmcm VB(010)", "family": "joints between two conductors", "design": {"substrate": "VB", "film": "YP", "fit": 1}, "method": "One abrupt interface between two stoichiometric slabs in vacuum, at 0 K, with the film strained to the substrate. Indices are on the axes of each space group's standard setting. Each crystal was relaxed beforehand in r²SCAN+rVV10 in VASP. The learned potential PET-MAD ranked its faces and endings, and with D3 chose the arrangement, and but for magnetic metals and some other magnets set the film's thinning and inner displacements and each slab's far face, which DFT holds as they are. r²SCAN+rVV10 in our DFT code (PAW, 480 eV, dipole correction) relaxed up to 6 Å on each side of the interface, and the same atoms of each slab alone, for up to three pairs of endings. The values are those of the pair with the highest work of separation less the cost of its two cuts, which is the potential's less what the bare slabs gain in DFT.", "check_against_measurements": {"summary": "The works were compared with published values for 30 pairs. The 6 pairs of solid elements, whose values rest on estimated surface energies, were 0.27 J/m² off (root mean square), but the 24 of a metal on a carbide, nitride or boride, mostly measured as liquid drops and then raised by 28% (the median by which the solid metals' calculated surface energies exceed their liquids' measured surface tensions), were 1.3 J/m² too high on average, and their differences hardly beat predicting none (1.15 against 1.26 J/m²). The work functions of 41 faces, nearly all of elements, were 0.31 eV off, and 0.11 eV too low on average. Works between other compounds, and the distance, are unchecked. About a fifth of the library was added after this comparison: most of its magnets, ordered alloys and semimetals, every crystal of over 24 atoms, and those with Pr, Nd or a noble gas.", "properties": {"work of separation": {"bar": "missed, with an error in a change of 1.18 J/m², against a bar of 0.45 and 1.44 for predicting no change", "least_change_taken_as_resolved": "1.45 J/m²"}, "contact potential": {"bar": "missed, with an error in a change of 0.41 eV, against a bar of 0.30 and 0.82 for predicting no change", "least_change_taken_as_resolved": "0.45 eV"}}}, "warnings": ["Nothing tests how far the two crystals would react in time, or whether this interface could be grown. Other faces, endings or oxygen contents can give very different values."], "caution": "Some of these results are doubtful; see the notes after them.", "substrate": {"formula": "VB", "space_group": "Cmcm", "lattice_lengths_A": [3.031, 7.999, 2.955], "face": "(010)", "cells_in_the_ending": 1, "outer_planes_before_relaxing": "V, B at 0.7 Å, B at 1.7 Å, V at 2.4 Å", "on_the_relaxed_bare_face": "each element's outermost atom lies at a depth of 0.0 Å for V and 0.6 Å for B", "bare_work_function_eV": 3.98}, "film": {"formula": "YP", "space_group": "Fm-3m", "lattice_lengths_A": [5.67, 5.67, 5.67], "face": "(100)", "cells_in_the_ending": 1, "outer_planes_before_relaxing": "YP, YP at 2.8 Å", "on_the_relaxed_bare_face": "each element's outermost atom lies at a depth of 0.0 Å for P and 0.1 Å for Y", "note": "The lattice lengths are the unstrained crystal's, and the bare levels the strained film's.", "bare_work_function_eV": 4.03}, "fit": "5 cells of YP(100) on 9 of VB(010), with [031] along [001], in 80.6 Å² and 158 atoms; the film is strained by +1.4% and −1.1% in the plane and +0.2% along its normal", "values": {"work_of_separation_J_per_m2": 2.55, "shortest_distance_across_A": 2.21, "contact_potential_eV": 0.05}, "standard_errors": {"contact_potential_eV": 0.06}, "definitions": {"work_of_separation_J_per_m2": "The energy to part the interface into two relaxed slabs, with the film still strained.", "shortest_distance_across_A": "The shortest distance between an atom of the substrate and one of the film.", "contact_potential_eV": "The film's work function less the substrate's, on the bare faces that join.", "standard_errors": "Rough allowances for tied endings, a field in a slab, charge in r²SCAN's bands or a semimetal's gap on the k-mesh. They aren't statistical, and leave out the method's own error."}, "search": ["the learned potential PET-MAD, with D3's dispersion, relaxed 32 placings of 2 pairs of endings, and has a work of separation of 2.67 J/m² for this one", "VB ends, before relaxing and in one cell of its face, in V, B at 0.7 Å, B at 1.7 Å, V at 2.4 Å", "YP ends, before relaxing and in one cell of its face, in YP, YP at 2.8 Å"], "other_endings": ["in the same DFT with VB ending in B, V at 0.7 Å, V at 2.3 Å, B at 3.0 Å, which ranks 0.91 J/m² behind: contact potential −1.34 eV and work of separation 1.95 J/m², with a bare work function of 5.37 eV for VB and P–B nearest across (its joined cell's furthest atom, of V, moved 0.54 Å)"], "bonding": "shortest distance across 2.21 Å (P–B, the film's atom first); contacts within 1.17 times their covalent radii and 0.7 Å of both atoms' shortest: P–B 1.2 per nm² at 2.21 Å, P–V 14.9 per nm² at 2.41–2.93 Å, Y–V 11.2 per nm² at 2.67–3.10 Å, Y–B 5.0 per nm² at 3.14 Å", "structure": {"cell_A": [[8.866, 0.0, 0.0], [0.0, 9.092, 0.0], [0.0, 0.0, 38.4]], "symbols": "V B B V V B B V V B B V V B B V V B B V V B B V V B B V V B B V V B B V V B B V V B B V V B B V V B B V V B B V V B B V V B B V V B B V V B B V V B B V V B B V V B B V V B B V V B B V V B B V V B B V V B B V V B B V Y P Y P Y P Y P Y P Y P Y P Y P Y P Y P Y P Y P Y P Y P Y P Y P Y P Y P Y P Y P Y P Y P Y P Y P Y P", "substrate_atoms": 108, "positions_from_the_learned_potential_A": [[2.22, 9.09, 7.24], [0.74, 1.51, 7.81], [2.22, 1.52, 8.82], [0.74, 3.03, 9.5], [2.22, 1.52, 11.14], [0.74, 0.0, 11.8], [2.22, 0.0, 12.81], [0.74, 1.51, 13.49], [2.21, 0.01, 15.12], [0.75, 1.5, 15.85], [2.23, 1.46, 16.82], [0.84, 2.99, 17.51], [2.22, 3.03, 7.24], [0.74, 4.54, 7.81], [2.22, 4.55, 8.82], [0.74, 6.06, 9.5], [2.22, 4.55, 11.14], [0.74, 3.03, 11.8], [2.22, 3.03, 12.81], [0.74, 4.54, 13.48], [2.21, 3.01, 15.13], [0.74, 4.55, 15.82], [2.22, 4.56, 16.73], [0.81, 6.13, 17.47], [2.22, 6.06, 7.24], [0.74, 7.57, 7.81], [2.22, 7.58, 8.82], [0.74, 0.0, 9.5], [2.22, 7.58, 11.14], [0.74, 6.06, 11.8], [2.22, 6.06, 12.81], [0.73, 7.58, 13.48], [2.21, 6.06, 15.09], [0.72, 7.57, 15.81], [2.24, 7.6, 16.72], [0.69, 9.02, 17.5], [5.17, 9.09, 7.24], [3.69, 1.51, 7.81], [5.17, 1.52, 8.82], [3.69, 3.03, 9.5], [5.17, 1.52, 11.14], [3.69, 0.0, 11.8], [5.17, 0.0, 12.81], [3.7, 1.52, 13.48], [5.18, 0.02, 15.13], [3.69, 1.51, 15.82], [5.16, 1.58, 16.82], [3.63, 3.08, 17.44], [5.17, 3.03, 7.24], [3.69, 4.54, 7.81], [5.17, 4.55, 8.82], [3.69, 6.06, 9.5], [5.17, 4.55, 11.14], [3.69, 3.03, 11.8], [5.17, 3.03, 12.81], [3.69, 4.54, 13.46], [5.18, 3.02, 15.12], [3.69, 4.52, 15.73], [5.15, 4.52, 16.72], [3.69, 6.06, 17.22], [5.17, 6.06, 7.24], [3.69, 7.57, 7.81], [5.17, 7.58, 8.82], [3.69, 0.0, 9.5], [5.17, 7.58, 11.14], [3.69, 6.06, 11.8], [5.17, 6.06, 12.81], [3.7, 7.58, 13.46], [5.18, 6.06, 15.09], [3.7, 7.61, 15.73], [5.17, 7.56, 16.73], [3.77, 9.05, 17.45], [8.13, 9.09, 7.24], [6.65, 1.51, 7.81], [8.13, 1.52, 8.82], [6.65, 3.03, 9.5], [8.13, 1.52, 11.14], [6.65, 0.0, 11.8], [8.13, 0.0, 12.81], [6.65, 1.52, 13.49], [8.12, 9.09, 15.16], [6.64, 1.53, 15.85], [8.13, 1.52, 16.77], [6.7, 3.11, 17.5], [8.13, 3.03, 7.24], [6.65, 4.54, 7.81], [8.13, 4.55, 8.82], [6.65, 6.06, 9.5], [8.13, 4.55, 11.14], [6.65, 3.03, 11.8], [8.13, 3.03, 12.81], [6.66, 4.54, 13.48], [8.13, 3.03, 15.16], [6.66, 4.55, 15.81], [8.17, 4.57, 16.83], [6.59, 5.99, 17.47], [8.13, 6.06, 7.24], [6.65, 7.57, 7.81], [8.13, 7.58, 8.82], [6.65, 0.0, 9.5], [8.13, 7.58, 11.14], [6.65, 6.06, 11.8], [8.13, 6.06, 12.81], [6.65, 7.58, 13.48], [8.13, 6.06, 15.14], [6.65, 7.57, 15.83], [8.08, 7.56, 16.83], [6.55, 0.04, 17.51], [3.7, 6.07, 31.03], [2.82, 3.34, 31.16], [2.81, 3.34, 28.31], [3.7, 6.07, 28.28], [3.7, 6.07, 25.47], [2.81, 3.34, 25.47], [2.8, 3.34, 22.61], [3.7, 6.07, 22.63], [3.7, 6.06, 19.91], [2.69, 3.38, 19.68], [5.47, 2.43, 31.03], [4.59, 8.79, 31.16], [4.59, 8.79, 28.31], [5.47, 2.43, 28.28], [5.47, 2.43, 25.47], [4.59, 8.79, 25.47], [4.6, 8.79, 22.61], [5.48, 2.42, 22.65], [5.35, 2.3, 19.91], [4.71, 8.75, 19.68], [0.15, 4.25, 31.03], [8.14, 1.52, 31.16], [8.13, 1.52, 28.31], [0.15, 4.25, 28.28], [0.15, 4.25, 25.47], [8.13, 1.52, 25.47], [8.13, 1.52, 22.71], [0.15, 4.24, 22.66], [0.04, 4.39, 19.92], [8.13, 1.51, 18.92], [1.93, 0.61, 31.03], [1.04, 6.98, 31.16], [1.04, 6.98, 28.31], [1.93, 0.61, 28.28], [1.93, 0.61, 25.47], [1.04, 6.98, 25.47], [1.04, 7.0, 22.61], [1.91, 0.62, 22.65], [2.04, 0.73, 19.91], [1.09, 7.1, 19.71], [7.25, 7.88, 31.03], [6.36, 5.16, 31.16], [6.36, 5.16, 28.31], [7.24, 7.89, 28.28], [7.24, 7.89, 25.47], [6.36, 5.16, 25.47], [6.36, 5.14, 22.62], [7.25, 7.9, 22.66], [7.35, 7.74, 19.92], [6.31, 5.03, 19.71]], "relaxed_positions_A": [[2.22, 9.09, 7.24], [0.74, 1.51, 7.81], [2.22, 1.52, 8.82], [0.74, 3.03, 9.5], [2.22, 1.52, 11.14], [0.74, 0.0, 11.8], [2.22, 0.0, 12.81], [0.74, 1.52, 13.49], [2.21, 0.01, 15.13], [0.75, 1.5, 15.86], [2.23, 1.45, 16.85], [0.84, 2.98, 17.53], [2.22, 3.03, 7.24], [0.74, 4.54, 7.81], [2.22, 4.55, 8.82], [0.74, 6.06, 9.5], [2.22, 4.55, 11.14], [0.74, 3.03, 11.8], [2.22, 3.03, 12.81], [0.74, 4.54, 13.48], [2.21, 3.01, 15.13], [0.74, 4.55, 15.84], [2.21, 4.56, 16.75], [0.79, 6.13, 17.49], [2.22, 6.06, 7.24], [0.74, 7.57, 7.81], [2.22, 7.58, 8.82], [0.74, 0.0, 9.5], [2.22, 7.58, 11.14], [0.74, 6.06, 11.8], [2.22, 6.06, 12.81], [0.73, 7.58, 13.48], [2.21, 6.06, 15.11], [0.72, 7.58, 15.83], [2.23, 7.61, 16.75], [0.68, 9.02, 17.52], [5.17, 9.09, 7.24], [3.69, 1.51, 7.81], [5.17, 1.52, 8.82], [3.69, 3.03, 9.5], [5.17, 1.52, 11.14], [3.69, 0.0, 11.8], [5.17, 0.0, 12.81], [3.69, 1.52, 13.49], [5.18, 0.02, 15.13], [3.69, 1.52, 15.85], [5.16, 1.58, 16.85], [3.62, 3.09, 17.46], [5.17, 3.03, 7.24], [3.69, 4.54, 7.81], [5.17, 4.55, 8.82], [3.69, 6.06, 9.5], [5.17, 4.55, 11.14], [3.69, 3.03, 11.8], [5.17, 3.03, 12.81], [3.69, 4.54, 13.47], [5.18, 3.02, 15.13], [3.69, 4.52, 15.74], [5.16, 4.51, 16.75], [3.69, 6.06, 17.24], [5.17, 6.06, 7.24], [3.69, 7.57, 7.81], [5.17, 7.58, 8.82], [3.69, 0.0, 9.5], [5.17, 7.58, 11.14], [3.69, 6.06, 11.8], [5.17, 6.06, 12.81], [3.7, 7.58, 13.47], [5.17, 6.06, 15.11], [3.7, 7.6, 15.74], [5.18, 7.56, 16.75], [3.77, 9.04, 17.46], [8.13, 9.09, 7.24], [6.65, 1.51, 7.81], [8.13, 1.52, 8.82], [6.65, 3.03, 9.5], [8.13, 1.52, 11.14], [6.65, 0.0, 11.8], [8.13, 0.0, 12.81], [6.65, 1.52, 13.49], [8.12, 9.09, 15.16], [6.64, 1.53, 15.86], [8.13, 1.52, 16.78], [6.71, 3.1, 17.52], [8.13, 3.03, 7.24], [6.65, 4.54, 7.81], [8.13, 4.55, 8.82], [6.65, 6.06, 9.5], [8.13, 4.55, 11.14], [6.65, 3.03, 11.8], [8.13, 3.03, 12.81], [6.66, 4.54, 13.48], [8.14, 3.04, 15.16], [6.66, 4.55, 15.83], [8.18, 4.56, 16.86], [6.6, 5.99, 17.49], [8.13, 6.06, 7.24], [6.65, 7.57, 7.81], [8.13, 7.58, 8.82], [6.65, 0.0, 9.5], [8.13, 7.58, 11.14], [6.65, 6.06, 11.8], [8.13, 6.06, 12.81], [6.65, 7.58, 13.48], [8.13, 6.06, 15.15], [6.65, 7.58, 15.84], [8.08, 7.56, 16.86], [6.55, 0.05, 17.53], [3.7, 6.06, 31.04], [2.81, 3.34, 31.16], [2.81, 3.34, 28.31], [3.7, 6.06, 28.29], [3.7, 6.06, 25.47], [2.81, 3.34, 25.47], [2.79, 3.34, 22.64], [3.7, 6.06, 22.62], [3.7, 6.06, 19.91], [2.67, 3.4, 19.65], [5.47, 2.43, 31.04], [4.59, 8.79, 31.16], [4.58, 8.79, 28.31], [5.47, 2.43, 28.29], [5.47, 2.43, 25.47], [4.58, 8.79, 25.47], [4.6, 8.79, 22.64], [5.48, 2.42, 22.65], [5.34, 2.28, 19.91], [4.72, 8.73, 19.65], [0.15, 4.24, 31.04], [8.13, 1.52, 31.16], [8.13, 1.52, 28.31], [0.15, 4.25, 28.29], [0.15, 4.25, 25.47], [8.13, 1.52, 25.47], [8.13, 1.52, 22.72], [0.14, 4.23, 22.65], [0.0, 4.39, 19.92], [8.13, 1.52, 18.99], [1.92, 0.61, 31.04], [1.04, 6.97, 31.16], [1.04, 6.97, 28.31], [1.92, 0.61, 28.29], [1.92, 0.61, 25.47], [1.04, 6.97, 25.47], [1.04, 6.99, 22.65], [1.91, 0.61, 22.65], [2.05, 0.76, 19.91], [1.11, 7.11, 19.68], [7.24, 7.88, 31.04], [6.36, 5.15, 31.16], [6.36, 5.15, 28.31], [7.24, 7.88, 28.29], [7.24, 7.88, 25.47], [6.36, 5.15, 25.47], [6.35, 5.13, 22.65], [7.25, 7.89, 22.65], [7.39, 7.74, 19.92], [6.28, 5.02, 19.69]], "largest_force_eV_per_A": 0.022}, "notes_on_the_results": {"warnings": ["YP has few states at its Fermi level, which its faces, strain or doping can therefore move, and it's calculated without spin–orbit coupling. On this k-mesh its slab shows a gap of 0.12 eV, within which that level is unsure, and the standard errors allow half of it."]}, "run_times": ["structure search with the learned potential PET-MAD and D3 (158 atoms): 206 s on 16 vCPUs (AMD EPYC).", "r²SCAN+rVV10 relaxation of a slab in our DFT code, 5 runs (50 to 158 atoms): 29 to 542 s each on 16 vCPUs (Intel Xeon).", "r²SCAN+rVV10 single point of a slab in our DFT code, 2 runs (158 atoms): 489 to 547 s each on 60 vCPUs (Intel Xeon).", "r²SCAN+rVV10 single point of a slab in our DFT code, 3 runs (50 to 108 atoms): 143 to 627 s each on 16 vCPUs (Intel Xeon)."]}